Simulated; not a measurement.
{"material": "Cmcm Pd₃S(110) on Fd-3m TiW(110) [bcc (110)]", "family": "joints between two conductors", "design": {"substrate": "TiW", "film": "Pd3S", "fit": 1}, "method": "One abrupt interface between two stoichiometric slabs in vacuum, at 0 K, with the film strained to the substrate. Indices are on the axes of each space group's standard setting. Each crystal was relaxed beforehand in r²SCAN+rVV10 in VASP. The learned potential PET-MAD ranked its faces and endings, and with D3 chose the arrangement, and but for magnetic metals and some other magnets set the film's thinning and inner displacements and each slab's far face, which DFT holds as they are. r²SCAN+rVV10 in our DFT code (PAW, 480 eV, dipole correction) relaxed up to 6 Å on each side of the interface, and the same atoms of each slab alone, for up to three pairs of endings. The values are those of the pair with the highest work of separation less the cost of its two cuts, which is the potential's less what the bare slabs gain in DFT.", "check_against_measurements": {"summary": "The works were compared with published values for 30 pairs. The 6 pairs of solid elements, whose values rest on estimated surface energies, were 0.27 J/m² off (root mean square), but the 24 of a metal on a carbide, nitride or boride, mostly measured as liquid drops and then raised by 28% (the median by which the solid metals' calculated surface energies exceed their liquids' measured surface tensions), were 1.3 J/m² too high on average, and their differences hardly beat predicting none (1.15 against 1.26 J/m²). The work functions of 41 faces, nearly all of elements, were 0.31 eV off, and 0.11 eV too low on average. Works between other compounds, and the distance, are unchecked. About a fifth of the library was added after this comparison: most of its magnets, ordered alloys and semimetals, every crystal of over 24 atoms, and those with Pr, Nd or a noble gas.", "properties": {"work of separation": {"bar": "missed, with an error in a change of 1.18 J/m², against a bar of 0.45 and 1.44 for predicting no change", "least_change_taken_as_resolved": "1.45 J/m²"}, "contact potential": {"bar": "missed, with an error in a change of 0.41 eV, against a bar of 0.30 and 0.82 for predicting no change", "least_change_taken_as_resolved": "0.45 eV"}}}, "warnings": ["TiW is a small ordered cell, which stands for a crystal whose mixed atoms are usually disordered.", "Nothing tests how far the two crystals would react in time, or whether this interface could be grown. Other faces, endings or oxygen contents can give very different values."], "substrate": {"formula": "TiW", "space_group": "Fd-3m", "lattice_lengths_A": [6.341, 6.341, 6.341], "face": "(110)", "cells_in_the_ending": 1, "outer_planes_before_relaxing": "Ti₂W₂, Ti₂W₂ at 2.2 Å", "on_the_relaxed_bare_face": "each element's outermost atom lies at a depth of 0.0 Å for Ti and 0.2 Å for W", "bare_work_function_eV": 4.65}, "film": {"formula": "Pd3S", "space_group": "Cmcm", "lattice_lengths_A": [7.367, 5.358, 6.299], "face": "(110)", "cells_in_the_ending": 1, "outer_planes_before_relaxing": "S, Pd at 0.7 Å, Pd₂ at 1.3 Å, Pd at 2.0 Å", "on_the_relaxed_bare_face": "each element's outermost atom lies at a depth of 0.0 Å for S and 0.8 Å for Pd", "note": "The lattice lengths are the unstrained crystal's, and the bare levels the strained film's.", "bare_work_function_eV": 5.5}, "fit": "1 cell of Pd₃S(110) on 1 of TiW(110), with [1-10] along [1-10], in 28.4 Å² and 48 atoms; the film is strained by +0.7% and −1.6% in the plane and +0.7% along its normal", "values": {"work_of_separation_J_per_m2": 4.33, "shortest_distance_across_A": 2.31, "contact_potential_eV": 0.85}, "standard_errors": {}, "definitions": {"work_of_separation_J_per_m2": "The energy to part the interface into two relaxed slabs, with the film still strained.", "shortest_distance_across_A": "The shortest distance between an atom of the substrate and one of the film.", "contact_potential_eV": "The film's work function less the substrate's, on the bare faces that join."}, "search": ["the learned potential PET-MAD, with D3's dispersion, relaxed 30 placings of 3 pairs of endings, and has a work of separation of 4.67 J/m² for this one", "TiW ends, before relaxing and in one cell of its face, in Ti₂W₂, Ti₂W₂ at 2.2 Å", "Pd₃S ends, before relaxing and in one cell of its face, in S, Pd at 0.7 Å, Pd₂ at 1.3 Å, Pd at 2.0 Å", "TiW's indices are on its ordered cell's axes, and its (110) is the (110) face of its parent bcc"], "other_endings": ["in the same DFT with Pd₃S ending in Pd, Pd at 0.3 Å, S at 1.0 Å, Pd at 1.7 Å, which ranks 0.14 J/m² behind: contact potential +0.35 eV and work of separation 4.15 J/m², with a bare work function of 5.00 eV for Pd₃S and S–Ti nearest across (its joined cell's furthest atom, of Pd, moved 1.24 Å; less sure, for a rearranged joined cell and the start of a reaction or of mixing)", "in the same DFT with Pd₃S ending in Pd, S at 0.6 Å, Pd at 1.3 Å, Pd₂ at 2.0 Å, which ranks 0.20 J/m² behind: contact potential +0.15 eV and work of separation 4.01 J/m², with a bare work function of 4.80 eV for Pd₃S and S–Ti nearest across (its joined cell's furthest atom, of Pd, moved 2.12 Å; less sure, for a rearranged joined cell)"], "bonding": "shortest distance across 2.31 Å (S–Ti, the film's atom first); contacts within 1.17 times their covalent radii and 0.7 Å of both atoms' shortest: S–Ti 10.6 per nm² at 2.31–2.59 Å, S–W 3.5 per nm² at 2.34 Å, Pd–Ti 14.1 per nm² at 2.66–2.96 Å, Pd–W 17.6 per nm² at 2.66–3.07 Å", "structure": {"cell_A": [[4.484, 0.0, 0.0], [0.0, 6.341, 0.0], [0.0, 0.0, 38.4]], "symbols": "Ti Ti W W Ti Ti W W Ti Ti W W Ti Ti W W Ti Ti W W Ti Ti W W Pd Pd S Pd Pd Pd Pd S Pd Pd S Pd Pd Pd Pd S Pd Pd S Pd Pd Pd Pd S", "substrate_atoms": 24, "positions_from_the_learned_potential_A": [[0.0, 4.78, 6.78], [2.24, 3.15, 6.78], [2.24, 0.0, 6.96], [4.48, 1.57, 6.96], [2.24, 1.59, 9.06], [4.48, 6.34, 9.06], [4.48, 3.18, 9.02], [2.24, 4.75, 9.02], [0.0, 4.76, 11.28], [2.24, 3.17, 11.28], [2.24, 0.0, 11.28], [0.0, 1.59, 11.28], [2.24, 1.58, 13.51], [0.0, 0.01, 13.53], [0.0, 3.17, 13.52], [2.24, 4.77, 13.51], [0.0, 4.78, 15.79], [2.25, 3.17, 15.7], [2.24, 0.01, 15.75], [0.01, 1.58, 15.8], [2.25, 1.67, 17.94], [4.45, 0.01, 18.16], [0.04, 3.18, 17.93], [2.23, 4.71, 17.87], [3.49, 5.58, 31.62], [1.08, 3.14, 31.34], [3.31, 3.28, 31.24], [1.33, 6.04, 30.06], [3.58, 4.45, 29.21], [3.59, 1.47, 29.69], [1.34, 2.79, 28.7], [4.47, 6.27, 28.16], [2.23, 0.07, 27.47], [3.54, 2.91, 27.06], [1.24, 3.1, 26.45], [4.48, 6.27, 25.75], [2.2, 4.68, 25.09], [2.2, 1.51, 25.1], [4.41, 3.12, 24.4], [3.21, 6.27, 23.8], [0.93, 6.28, 23.07], [2.11, 3.05, 22.67], [4.35, 3.16, 22.06], [3.15, 0.05, 21.5], [0.72, 4.75, 20.54], [0.69, 1.62, 20.47], [2.91, 3.19, 20.01], [2.15, 0.0, 19.54]], "relaxed_positions_A": [[0.0, 4.78, 6.78], [2.24, 3.15, 6.78], [2.24, 0.0, 6.96], [4.48, 1.57, 6.96], [2.24, 1.59, 9.06], [4.48, 6.34, 9.06], [4.48, 3.18, 9.02], [2.24, 4.75, 9.02], [0.0, 4.76, 11.28], [2.24, 3.17, 11.28], [2.24, 0.0, 11.28], [0.0, 1.59, 11.28], [2.24, 1.57, 13.53], [-0.0, 0.0, 13.51], [-0.0, 3.17, 13.51], [2.24, 4.77, 13.5], [-0.01, 4.78, 15.76], [2.24, 3.17, 15.68], [2.23, 0.0, 15.74], [-0.0, 1.58, 15.76], [2.24, 1.7, 17.93], [4.43, -0.02, 18.22], [0.04, 3.2, 17.91], [2.22, 4.68, 17.87], [3.49, 5.59, 31.62], [1.08, 3.15, 31.34], [3.31, 3.29, 31.24], [1.33, 6.05, 30.06], [3.58, 4.47, 29.21], [3.59, 1.48, 29.69], [1.34, 2.8, 28.7], [4.47, 6.28, 28.16], [2.23, 0.08, 27.47], [3.54, 2.92, 27.06], [1.24, 3.11, 26.45], [4.48, 6.28, 25.75], [2.2, 4.69, 25.09], [2.2, 1.52, 25.1], [4.41, 3.13, 24.41], [3.21, 6.28, 23.8], [0.95, 6.3, 23.04], [2.12, 3.07, 22.7], [4.37, 3.16, 22.08], [3.18, -0.03, 21.46], [0.72, 4.71, 20.46], [0.7, 1.62, 20.45], [2.92, 3.18, 20.03], [2.18, 0.01, 19.5]], "largest_force_eV_per_A": 0.043}, "run_times": ["structure search with the learned potential PET-MAD and D3 (48 atoms): 163 s on 16 vCPUs (AMD EPYC).", "r²SCAN+rVV10 relaxation of a slab in our DFT code, 7 runs (24 to 48 atoms): 33 to 170 s each on 16 vCPUs (AMD EPYC, Intel Xeon).", "r²SCAN+rVV10 single point of a slab in our DFT code, 7 runs (24 to 48 atoms): 27 to 157 s each on 16 vCPUs (AMD EPYC)."]}